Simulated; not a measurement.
{"formula": "Ba2Mn(BO3)2", "space_group": "R-3m", "property": "band gap", "method": {"name": "HSE06, without phonons or spin–orbit coupling", "program": "dft"}, "notes": ["Whether the gap is direct is judged in the zone of the magnetic cell, which is twice as large as the crystal's primitive cell and folds its bands.", "Excitations within a partly filled d shell can absorb light far below this gap.", "The remaining notes are on the crystal's structure and ground state.", "r²SCAN+U can choose the wrong magnetic order, or give one to a crystal that really has none."], "values": {"band_gap_eV": 5.06, "gap_type": "direct", "least_direct_gap_eV": 5.06, "sizes_of_the_largest_moments_within_atomic_spheres_μB": {"Mn": 4.3}}, "structure": {"cell": {"a": 5.419, "c": 16.797}, "sites": [["Ba", "6c", 0, 0, 0.2235], ["Mn", "3a", 0, 0, 0], ["B", "6c", 0, 0, 0.4133], ["O", "18h", 0.1476, 0.8524, 0.5871]], "relaxed_in": "r²SCAN+U (U = 1.7 eV on Mn)", "starting_structure": "a calculated one from the Open Quantum Materials Database"}, "ground_state": {"method": "r²SCAN+U", "program": "dft", "energy_above_hull_meV_per_atom": 0, "band_gap_eV": 4.17, "magnetic_order": "antiferromagnetic"}, "notes_on_the_results": {"on_the_method": {"known_error": "We have no test on such salts of divalent manganese, and in our tests on ten ionic halides without moments, to which it gave 4 to 6 eV, HSE06 was 1.1 to 2.6 eV narrower than the measured band gap."}}, "run_times": {"this_property": ["HSE06 single point with band energies (22 atoms, 18 k-points, bands at 6 k-points, spin-polarised): 27 s on 16 vCPUs (AMD EPYC)."]}}